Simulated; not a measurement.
{"formula": "HfV2Ni9", "space_group": "P4/mmm", "property": "relaxed structure and formation energy", "method": {"name": "r²SCAN", "program": "dft", "known_error": "On magnetic metals in our tests, it missed measured formation enthalpies by 0.08 eV per atom and volumes by 2% on average. Its competing phases and elements may have used any of our builds. Put on one zero, their energies agreed within 0.13 meV per atom in nine of ten, but about one magnetic run in fifty ended in another state."}, "notes": ["A learned potential took the relaxation's first steps, and DFT finished it. No distortion of lower symmetry was looked for, except any that an order of spins or orbitals brings, so the crystal may be unstable against one.", "The values with spin–orbit coupling rest on a further run, with no atom moved and the spins started along c. All the others leave it out.", "The hull is built from a list of measured and predicted phases of these elements, in the same method. Most of those were relaxed by a learned potential and then loosely by DFT, which in a few left the potential's cell as it was.", "In our tests the cohesive energies of 22 transition metals missed by 0.4 eV per atom on average, and a compound carries its elements' errors in proportion.", "The states at the Fermi level are averaged over about 0.1 eV.", "A label such as Ni1 counts that element's sites, in the structure's order.", "The formation energy is relative to hcp Hf, bcc V and ferromagnetic fcc Ni.", "Our list of phases has no other structure of this formula, so none was compared.", "r²SCAN can give a metal moments that are too large, or that the real one lacks, and can choose the wrong order."], "structure": {"cell": {"a": 3.596, "c": 10.714}, "sites": [["Hf", "1a", 0, 0, 0], ["V", "2g", 0, 0, 0.3392], ["Ni", "1c", 0.5, 0.5, 0], ["Ni", "2e", 0, 0.5, 0.5], ["Ni", "2h", 0.5, 0.5, 0.3382], ["Ni", "4i", 0, 0.5, 0.1779]], "relaxed_in": "r²SCAN", "before_relaxation": {"source": "a calculated one from the Alexandria database", "space_group": "P4/mmm", "cell": {"a": 3.629, "c": 10.83}, "sites": [["Hf", "1a", 0, 0, 0], ["V", "2g", 0, 0, 0.3385], ["Ni", "1c", 0.5, 0.5, 0], ["Ni", "2e", 0, 0.5, 0.5], ["Ni", "2h", 0.5, 0.5, 0.3384], ["Ni", "4i", 0, 0.5, 0.1777]]}}, "values": {"formation_energy_eV_per_atom": -0.245, "energy_above_hull_meV_per_atom": 70, "cohesive_energy_eV_per_atom": 5.04, "band_gap_eV": 0.0, "states_at_fermi_level_per_eV_per_atom": 0.77, "unenhanced_sommerfeld_coefficient_mJ_per_K2_per_mol_of_atoms": 1.82, "density_g_per_cm3": 9.69, "volume_Å3_per_atom": 11.55, "magnetic_order": "antiferromagnetic", "kind_of_order_is_decided_in_this_method": true, "net_moment_μB_per_formula_unit": 0.0, "formation_energy_with_spin_orbit_eV_per_atom": -0.247, "band_gap_with_spin_orbit_eV": 0.0, "states_at_fermi_level_with_spin_orbit_per_eV_per_atom": 0.78, "dimensions_of_bonding": 3, "is_polar": false, "nearest_neighbours_Å": {"Ni–Ni": 2.49, "V–Ni": 2.49, "Hf–Ni": 2.54}, "neighbours": {"Hf": "12 Ni (4 at 2.54 and 8 at 2.62 Å) [cuboctahedron]", "V": "12 Ni (8 at 2.49 and 4 at 2.54 Å) [cuboctahedron]", "Ni1": "4 Hf at 2.54 Å and 8 Ni at 2.62 Å [cuboctahedron]", "Ni2": "4 V at 2.49 Å and 8 Ni (4 at 2.50 and 4 at 2.54 Å) [cuboctahedron]", "Ni3": "8 Ni (4 at 2.49 and 4 at 2.50 Å) and 4 V at 2.54 Å [cuboctahedron]", "Ni4": "8 Ni (2 at 2.49, 4 at 2.54 and 2 at 2.62 Å), 2 V at 2.49 Å and 2 Hf at 2.62 Å [cuboctahedron]"}, "shortest_distances_of_other_pairs_Å": {"V–V": 3.45, "Hf–Hf": 3.6, "Hf–V": 3.63}, "lowest_mixture_of_other_formulas": [{"formula": "VNi3", "space_group": "I4/mmm", "share_of_atoms": 0.667, "formation_energy_eV_per_atom": -0.223, "structure_is_from": "the Materials Project"}, {"formula": "HfNi3", "space_group": "R-3m", "share_of_atoms": 0.333, "formation_energy_eV_per_atom": -0.498, "structure_is_from": "the Materials Project"}], "energy_above_that_mixture_meV_per_atom": 70}, "run_times": {"relaxation_and_ground_state": ["The learned potential PET-OMat, first guess at the structure, which DFT may not use (12 atoms): 8 s on 4 vCPUs (AMD EPYC).", "r²SCAN single point, 6 runs (12 atoms): from 20 s (324 k-points, light settings) to 56 s (324 k-points, spin-polarised, light settings) on 4 vCPUs (Intel Xeon), summing to 3.6 min.", "r²SCAN single point, 12 runs (spin-polarised): from 17 s to 73 s (both of those: 24 atoms, 192 k-points, light settings) on 16 vCPUs, summing to 8.0 min.", "r²SCAN relaxation (12 atoms, 300 k-points, spin-polarised, 4 steps): 22 s on 16 vCPUs (Intel Xeon).", "r²SCAN single point with band energies (24 atoms, 300 k-points, bands at 102 k-points, spin-polarised): 2.0 min on 16 vCPUs (Intel Xeon).", "r²SCAN single point with density of states (24 atoms, 64 k-points, 512-point k-mesh for the density of states, spin-polarised): 39 s on 16 vCPUs (Intel Xeon).", "r²SCAN+SOC single point with density of states (24 atoms, 64 k-points, 512-point k-mesh for the density of states): 3.3 min on 16 vCPUs (Intel Xeon).", "Together these used 4.1 vCPU-hours."]}}